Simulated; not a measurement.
{"material": "La3Pt3Bi4", "space_group": "I-43d (220)", "method": "Plane-wave PAW DFT in our DFT code, on a perfect, fully ordered crystal, which may really be disordered, or stable only at another pressure or temperature. The main method, r²SCAN, relaxed it at 0 K within its space group, and searched its primitive cell for a lower electronic or magnetic state. Its Fermi surface is in r²SCAN, PBEsol, LAK (the meta-GGA of Lebeda, Aschebrock and Kümmel), HSE06 and r²SCAN with spin–orbit coupling, all from that structure and any moments, with no further search. Spin–orbit coupling is left out unless it's named. The interpolated bands were cut into sheets at a row of energies, for a thermal mean at 295 K, and Chambers's formula was summed over the electrons' semiclassical orbits on them, without magnetic breakdown. Except in any section on phonons, the scattering isn't calculated. Every state is assumed to have either the same mean free path λ or the same relaxation time, whose size then cancels from the weak-field Hall coefficient. In r²SCAN, PBEsol, LAK, HSE06 and r²SCAN with spin–orbit coupling the sheets are the program's coarser ones, since the run with the usual ones failed. The Hall tensors for assumed scattering in r²SCAN, PBEsol, LAK, HSE06 and r²SCAN with spin–orbit coupling, at 295 K, and any bands' parts of them, come instead from further runs, in which our own code summed the weak-field limit of Chambers's formula over the sheets' triangles, with no orbits. Those sheets were cut at the usual accuracy. In PBEsol, HSE06 and r²SCAN with spin–orbit coupling that sum took a denser row of energies, since its terms change sharply with energy.", "definitions": "The Hall tensor R is that of E = (R B) × J, and is negative for electrons. Its mean is a third of its trace. The Hall density is 1/|eR|, from that mean, and counts the carriers only for a single round pocket. ρλ is the resistivity times an equal path, and its mean is that of the mean conductivity. The Hall mobility is the size of the mean R over the mean resistivity, so in an anisotropic metal it mixes directions. It's left out where the anisotropy is extreme, or puts it above the mobility for every choice of axes. The ballistic conductance is per area of the named plane. x lies along a, y in the plane of a and b, and z at right angles to both.", "tests": "Our tests, as shares of a Hall tensor's largest component (or of 0.5e-10 m³/C, if that is more), for assumed scattering: in the main method, finer meshes and sheets moved about 4,000 metals' tensors at 0 K by a median 0.3%, about one in 100 by over 10%, and the worst by 56%. Our own sum over the triangles stands in for the orbits where the usual sheets failed, where ρλ differs over tenfold between directions, or where the tensors at 0 and 295 K lie very far apart. In PBEsol, VASP with BoltzTraP2 repeated 131 cells of up to 8 atoms within a median 2.5% for equal paths and 5% for equal times, though a tenth were over about 20% off, and the worst 73%. The finer settings moved the mean transverse magnetoresistance at 100 T nm by a median 0.3% of itself and up to 20%, where it's over 0.001%. HSE06's k-mesh is twice as coarse as the others', and neither it nor the phonons' meshes were tested.", "lab_check": "Our Hall coefficients missed their lab check, which was fixed beforehand for equal paths. In 15 nonmagnetic compounds at room temperature, two of them silicides and none an aluminide, the main method's differed from the measured ones by a median 59%, with one sign wrong, and 5 of 14 elements' signs were wrong too. For equal times the compounds' differed by 57%, with no sign wrong. With the phonons' own scattering they differed by 39%, with no sign wrong, in the 14 that gave a value. Most of the measurements are of films or were read off figures, and three doubtful ones were left out. Other studies of three of our worst misses, which we looked for only afterwards, differ from those used by up to tenfold and lie nearer to ours, so these figures may overstate our errors up to twofold.", "doubts": ["Dispersion may matter to its structure, and was left out, so any weakly bound layers or chains may lie too far apart.", "Some of these results are doubtful; see the notes after them."], "with_the_phonons'_scattering": "Its phonons weren't calculated, so its stability is unchecked too.", "Hall_coefficient_at_295_K_for_assumed_scattering_1e-10_m3_C": {"r²SCAN": {"equal_mean_free_paths": -6.22, "equal_relaxation_times": -19.7}, "PBEsol": {"equal_mean_free_paths": -4.81, "equal_relaxation_times": -18.1}, "LAK": {"equal_mean_free_paths": -4.19, "equal_relaxation_times": -18.5}, "HSE06": {"equal_mean_free_paths": -3.32, "equal_relaxation_times": -14.2}, "r²SCAN with spin–orbit coupling": {"equal_mean_free_paths": 4.67, "equal_relaxation_times": 11.2}}, "its_mean_for_equal_paths": {"sign": "The methods disagree on its sign.", "range_across_methods_1e-10_m3_C": 10.9, "as_percent_of_their_mean_size": 230.0}, "from_that_mean": {"r²SCAN": {"sign": "as of electrons", "Hall_density_1e22_per_cm3": 1.0, "Hall_density_per_atom": 0.268, "Hall_mobility_for_each_nm_of_path_cm2_V_s": 1.59}, "PBEsol": {"sign": "as of electrons", "Hall_density_1e22_per_cm3": 1.3, "Hall_density_per_atom": 0.347, "Hall_mobility_for_each_nm_of_path_cm2_V_s": 1.23}, "LAK": {"sign": "as of electrons", "Hall_density_1e22_per_cm3": 1.49, "Hall_density_per_atom": 0.398, "Hall_mobility_for_each_nm_of_path_cm2_V_s": 1.04}, "HSE06": {"sign": "as of electrons", "Hall_density_1e22_per_cm3": 1.88, "Hall_density_per_atom": 0.503, "Hall_mobility_for_each_nm_of_path_cm2_V_s": 0.827}, "r²SCAN with spin–orbit coupling": {"sign": "as of holes", "Hall_density_1e22_per_cm3": 1.33, "Hall_density_per_atom": 0.357, "Hall_mobility_for_each_nm_of_path_cm2_V_s": 0.848}}, "by_band_in_r²SCAN_for_equal_paths": {"about": "The bands near the Fermi level, upwards in energy, but for those with next to no part. Two that a screw axis sticks together on a face of the zone count as one.", "bands": [{"percent_of_the_conductivity": 0.5, "part_of_the_mean_Hall_coefficient_1e-10_m3_C": 0.184}, {"percent_of_the_conductivity": 1.6, "part_of_the_mean_Hall_coefficient_1e-10_m3_C": 1.27}, {"percent_of_the_conductivity": 38.8, "part_of_the_mean_Hall_coefficient_1e-10_m3_C": 5.09}, {"percent_of_the_conductivity": 53.4, "part_of_the_mean_Hall_coefficient_1e-10_m3_C": -7.75}, {"percent_of_the_conductivity": 3.2, "part_of_the_mean_Hall_coefficient_1e-10_m3_C": -2.68}, {"percent_of_the_conductivity": 2.5, "part_of_the_mean_Hall_coefficient_1e-10_m3_C": -2.35}]}, "magnetoresistance": {"about": "The rise of the resistivity in a field, in % and to no finer than 0.001, for equal paths. It depends only on the field times the path. A mean is over fields and currents along x, y and z. These values have no lab check.", "transverse_mean": {"r²SCAN": {"100 T nm": 4.4, "1000 T nm": 91.0}, "PBEsol": {"100 T nm": 4.7, "1000 T nm": 100.0}, "LAK": {"100 T nm": 4.5, "1000 T nm": 95.0}, "HSE06": {"100 T nm": 4.1, "1000 T nm": 89.0}, "r²SCAN with spin–orbit coupling": {"100 T nm": 6.3, "1000 T nm": 110.0}}, "longitudinal_mean": {"r²SCAN": {"100 T nm": 2.5, "1000 T nm": 25.0}, "PBEsol": {"100 T nm": 2.8}, "LAK": {"100 T nm": 2.3, "1000 T nm": 22.0}, "HSE06": {"100 T nm": 2.3, "1000 T nm": 24.0}, "r²SCAN with spin–orbit coupling": {"100 T nm": 3.4}}}, "Fermi_surface": {"r²SCAN": {"rho_lambda_1e-16_ohm_m2": 39.0, "mean_speed_1e5_m_s": 2.05, "ballistic_conductance_1e15_S_m2": {"(001)": 0.198, "(110)": 0.189, "(111)": 0.191}}, "PBEsol": {"rho_lambda_1e-16_ohm_m2": 39.2, "mean_speed_1e5_m_s": 1.98, "ballistic_conductance_1e15_S_m2": {"(001)": 0.199, "(110)": 0.186, "(111)": 0.19}}, "LAK": {"rho_lambda_1e-16_ohm_m2": 40.3, "mean_speed_1e5_m_s": 2.1, "ballistic_conductance_1e15_S_m2": {"(001)": 0.193, "(110)": 0.182, "(111)": 0.184}}, "HSE06": {"rho_lambda_1e-16_ohm_m2": 40.1, "mean_speed_1e5_m_s": 2.48, "ballistic_conductance_1e15_S_m2": {"(001)": 0.194, "(110)": 0.183, "(111)": 0.185}}, "r²SCAN with spin–orbit coupling": {"rho_lambda_1e-16_ohm_m2": 55.1, "mean_speed_1e5_m_s": 1.37, "ballistic_conductance_1e15_S_m2": {"(001)": 0.136, "(110)": 0.134, "(111)": 0.137}}}, "at_0_K": {"Hall_coefficient_1e-10_m3_C": {"r²SCAN": {"equal_mean_free_paths": -3.71, "equal_relaxation_times": -20.3}, "LAK": {"equal_mean_free_paths": 3.25, "equal_relaxation_times": -16.3}, "HSE06": {"equal_mean_free_paths": 4.25, "equal_relaxation_times": -10.9}, "r²SCAN with spin–orbit coupling": {"equal_mean_free_paths": 5.05, "equal_relaxation_times": 16.9}}, "largest_change_of_a_component_with_finer_meshes_and_sheets_in_r²SCAN": {"equal_mean_free_paths": {"1e-10_m3_C": 0.037, "percent_of_the_largest_component": 1.0}, "equal_relaxation_times": {"1e-10_m3_C": 0.06, "percent_of_the_largest_component": 0.3}}}, "copper_calculated_likewise": {"Hall_coefficient_at_295_K_1e-10_m3_C": {"with_the_phonons'_scattering": {"r²SCAN": -0.399, "PBEsol": -0.389, "RPBE": -0.477}, "equal_mean_free_paths": {"r²SCAN": -0.357, "PBEsol": -0.358, "LAK": -0.35, "HSE06": -0.375}, "equal_relaxation_times": {"r²SCAN": -0.452, "PBEsol": -0.453, "LAK": -0.444, "HSE06": -0.472}}, "transverse_magnetoresistance_at_100_T_nm_percent": {"r²SCAN": 0.027, "PBEsol": 0.027, "LAK": 0.027, "HSE06": 0.028}}, "structure_in_r²SCAN": {"conventional_cell": {"lengths_A": [10.2301, 10.2301, 10.2301], "angles_deg": [90.0, 90.0, 90.0]}, "primitive_vectors_A": [[-5.115, 5.115, 5.115], [5.115, -5.115, 5.115], [5.115, 5.115, -5.115]], "fractional_sites": [["La", 0.25, 0.625, 0.375], ["La", 0.75, 0.875, 0.125], ["La", 0.375, 0.25, 0.625], ["La", 0.125, 0.75, 0.875], ["La", 0.625, 0.375, 0.25], ["La", 0.875, 0.125, 0.75], ["Pt", 0.25, 0.125, 0.875], ["Pt", 0.75, 0.375, 0.625], ["Pt", 0.875, 0.25, 0.125], ["Pt", 0.625, 0.75, 0.375], ["Pt", 0.125, 0.875, 0.25], ["Pt", 0.375, 0.625, 0.75], ["Bi", 0.1672, 0.1672, 0.1672], ["Bi", 0.5, 0.0, 0.3328], ["Bi", 0.0, 0.3328, 0.5], ["Bi", 0.3328, 0.5, 0.0], ["Bi", 0.6672, 0.6672, 0.6672], ["Bi", 0.5, 0.0, 0.8328], ["Bi", 0.8328, 0.5, 0.0], ["Bi", 0.0, 0.8328, 0.5]]}, "notes_on_the_results": {"doubts": ["In HSE06 the program warned of a possible lower state, with a gap or unpaired spins, though true metals can get that warning too. None was searched for.", "In r²SCAN and LAK the Hall tensor's terms change sharply with energy, which our row of energies may not resolve, so at 295 K it may be 10% off or more."]}, "run_times": ["r²SCAN relaxation of the crystal, with a search for lower electronic states, in our DFT code (20 atoms): 275 s on 32 vCPUs (AMD EPYC).", "r²SCAN Fermi sheets at 295 K, with their orbits in a magnetic field, in our DFT code, in which at least one calculation stopped for want of memory: 322 s on 16 vCPUs (Intel Xeon).", "r²SCAN Fermi sheets at 295 K, with their orbits in a magnetic field, in our DFT code (20 atoms): 131 s on 16 vCPUs (AMD EPYC).", "r²SCAN Fermi sheets at 0 K, with their orbits in a magnetic field, in our DFT code, 2 runs (20 atoms): 74 to 91 s each on 16 vCPUs (AMD EPYC, Intel Xeon).", "PBEsol Fermi sheets at 295 K, with their orbits in a magnetic field, in our DFT code, in which at least one calculation stopped for want of memory: 189 s on 16 vCPUs (AMD EPYC).", "PBEsol Fermi sheets at 295 K, with their orbits in a magnetic field, in our DFT code (20 atoms): 57 s on 16 vCPUs (Intel Xeon).", "LAK Fermi sheets at 295 K, with their orbits in a magnetic field, in our DFT code, in which at least one calculation stopped for want of memory: 174 s on 16 vCPUs (Intel Xeon).", "LAK Fermi sheets at 295 K, with their orbits in a magnetic field, in our DFT code (20 atoms): 82 s on 16 vCPUs (Intel Xeon).", "LAK Fermi sheets at 0 K, with their orbits in a magnetic field, in our DFT code (20 atoms): 77 s on 16 vCPUs (Intel Xeon).", "HSE06 Fermi sheets at 295 K, with their orbits in a magnetic field, in our DFT code, in which at least one calculation stopped for want of memory: 263 s on 16 vCPUs (AMD EPYC).", "HSE06 Fermi sheets at 295 K, with their orbits in a magnetic field, in our DFT code (20 atoms): 162 s on 16 vCPUs (AMD EPYC).", "HSE06 Fermi sheets at 0 K, with their orbits in a magnetic field, in our DFT code (20 atoms): 153 s on 16 vCPUs (AMD EPYC).", "r²SCAN with spin–orbit coupling Fermi sheets at 295 K, with their orbits in a magnetic field, in our DFT code, in which at least one calculation stopped for want of memory: 1,604 s on 16 vCPUs (Intel Xeon).", "r²SCAN with spin–orbit coupling Fermi sheets at 295 K, with their orbits in a magnetic field, in our DFT code (20 atoms): 609 s on 16 vCPUs (Intel Xeon).", "r²SCAN with spin–orbit coupling Fermi sheets at 0 K, with their orbits in a magnetic field, in our DFT code (20 atoms): 275 s on 16 vCPUs (Intel Xeon).", "r²SCAN Fermi sheets at 295 K, for the sum over their triangles, in our DFT code (20 atoms): 913 s on 16 vCPUs (Intel Xeon).", "PBEsol Fermi sheets at 295 K, for the sum over their triangles, in our DFT code, 2 runs (20 atoms): 680 to 788 s each on 16 vCPUs (Intel Xeon).", "LAK Fermi sheets at 295 K, for the sum over their triangles, in our DFT code (20 atoms): 1,100 s on 16 vCPUs (Intel Xeon).", "HSE06 Fermi sheets at 295 K, for the sum over their triangles, in our DFT code, 2 runs (20 atoms): 738 to 1,584 s each on 16 vCPUs (AMD EPYC).", "r²SCAN with spin–orbit coupling Fermi sheets at 295 K, for the sum over their triangles, in our DFT code, in which at least one calculation stopped for want of memory, 2 runs: 431 to 1,124 s each on 16 vCPUs (AMD EPYC, Intel Xeon).", "r²SCAN with spin–orbit coupling Fermi sheets at 295 K, for the sum over their triangles, in our DFT code, in which at least one calculation stopped for want of memory, 2 runs: 400 to 739 s each on 32 vCPUs (AMD EPYC, Intel Xeon).", "r²SCAN with spin–orbit coupling Fermi sheets at 295 K, for the sum over their triangles, in our DFT code, 2 runs (20 atoms): 1,178 to 2,256 s each on 32 vCPUs (AMD EPYC)."]}